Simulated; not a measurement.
{"formula": "Sc2Ni2Cu", "space_group": "Immm", "property": "electric field gradients and quadrupole couplings", "method": {"name": "r²SCAN", "program": "our DFT code", "known_error": "In our tests on 74 crystals, 83 quadrupole couplings of various elements lay typically 10% from the measured ones, and within 25% four times in five, though small ones can be far off."}, "notes": ["The gradients are for atoms at rest. Vzz is the tensor's principal value of largest size. A coupling is the size of eQVzz/h, for the isotope's tabulated quadrupole moment Q (Stone, IAEA, INDC(NDS)-0833, 2021).", "The gradient at Ni is less sure than the known error says. In our repeats of gradients over 0.3 × 10²¹ V/m² that passed our other checks, our DFT code's and VASP's sizes differed by over a quarter at 17 of 48 sites of Ni and 12 of 44 of Ir, against 4% of all others."], "caution": "Some of these results are doubtful; see the notes after them.", "structure": {"cell": {"a": 3.999, "b": 5.115, "c": 7.441}, "sites": [["Sc", "4i", 0, 0, 0.2951], ["Ni", "4g", 0, 0.2708, 0], ["Cu", "2b", 0, 0.5, 0.5]], "relaxed_in": "r²SCAN", "starting_structure": "a calculated one from the Alexandria database"}, "values": {"sites": {"Sc": {"Vzz_1e21_V_per_m2": -2.02, "asymmetry": 0.63, "isotope": "45Sc", "quadrupole_coupling_size_MHz": 10.8, "highest_NQR_line_MHz": 2.21}, "Ni": {"Vzz_1e21_V_per_m2": 6.53, "asymmetry": 0.24, "isotope": "61Ni", "quadrupole_coupling_size_MHz": 25.6, "highest_NQR_line_MHz": 12.9}, "Cu": {"Vzz_1e21_V_per_m2": 5.73, "asymmetry": 0.56, "Vzz_axis": "along c", "isotope": "63Cu", "quadrupole_coupling_size_MHz": 30.5, "highest_NQR_line_MHz": 16.0}}}, "ground_state": {"method": "r²SCAN", "program": "our DFT code", "energy_above_hull_meV_per_atom": 1, "magnetic_order": "none"}, "notes_on_the_results": {"notes": ["By Löwdin's projections, Cu's d orbitals hold 9.72 electrons, and dxy + dx²−y² − (dxz + dyz)/2 − dz² is −0.02, with z along the axis of Vzz. These counts move charge from anions to cations, so they compare only between sites with like neighbours, and to about 0.03 electron. A positive imbalance makes Vzz more positive, but uneven p orbitals, which aren't counted, often outweigh it.", "At Sc and Ni, a coarser mesh of k-points may change the gradient by up to a quarter, or by 0.04 × 10²¹ V/m² where it is small."]}, "run_times": {"this_property": ["Our DFT code, r²SCAN single point with electric field gradients (5 atoms, 6,144 k-points): 19 s on 16 vCPUs (AMD EPYC).", "Our DFT code, r²SCAN single point with electric field gradients (5 atoms, 3,072 k-points): 33 s on 4 vCPUs (AMD EPYC).", "Our DFT code, r²SCAN single point (5 atoms, 1,200 k-points): 20 s on 4 vCPUs (AMD EPYC).", "Together these used 8.6 vCPU-minutes."]}}